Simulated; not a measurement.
{"formula": "NaFe2(HPO4)(PO4)", "space_group": "P-1", "property": "dielectric response", "method": {"name": "r²SCAN+U (U = 2.5 eV on Fe) finite displacements for the vibrations and the Born charges, by forces and Berry phases, and HSE06 perturbation theory for the electronic permittivity, at 0 K, in its magnetic order", "program": "dft", "known_error": "In our tests of this method on magnetic insulators in which HSE06 gave a value, most of them with a U, the electronic permittivity was typically 5% from the measured one (12 crystals, whose mean errors reached 10%), and the static one typically 7% (15, many measured at room temperature, whose mean errors reached 21%), but no tested crystal was molecular or hydrogen-bonded."}, "notes": ["Perturbation theory here doesn't take r²SCAN with spin, so the electronic permittivity is HSE06's, on the same structure.", "Any group that turns in the real crystal, and would add to the static permittivity, is held here in one orientation.", "The indices and the reflectance, at normal incidence, hold well below the gap and above the vibrations, and the polarisability is by Clausius and Mossotti's relation. A single permittivity is a mean over directions, and the single index and the reflectance follow from the mean electronic permittivity. The principal indices are listed lowest first, and the birefringence is their spread.", "Tensors have x along a and y in the plane of a and b, and a Born tensor is that of the atom at its site's listed position, with a row for each direction of the field. An element's sites are numbered in the structure's order.", "The listed frequencies are harmonic, at Γ and transverse, with each degenerate set given once. Stability away from Γ wasn't calculated.", "The remaining notes are on the crystal's structure and ground state.", "In our tests on oxides, the gap in r²SCAN with a U missed measured ones by 0.5 eV on average, and was about as often too wide as too narrow.", "r²SCAN+U can choose the wrong magnetic order, or give one to a crystal that really has none."], "caution": "Some of these results are doubtful; see the notes after them.", "structure": {"cell": {"a": 5.192, "b": 8.501, "c": 8.866, "alpha": 94.53, "beta": 100.69, "gamma": 105.28}, "sites": [["Na", "2i", 0.0745, 0.313, 0.3133], ["Fe", "2i", 0.1839, 0.8804, 0.0931], ["Fe", "2i", 0.2779, 0.396, 0.7271], ["H", "2i", 0.4256, 0.9383, 0.624], ["P", "2i", 0.3517, 0.7473, 0.4263], ["P", "2i", 0.3781, 0.2571, 0.063], ["O", "2i", 0.1001, 0.6005, 0.365], ["O", "2i", 0.2069, 0.2587, 0.899], ["O", "2i", 0.1895, 0.1185, 0.1289], ["O", "2i", 0.3034, 0.8238, 0.584], ["O", "2i", 0.348, 0.7736, 0.9469], ["O", "2i", 0.38, 0.8792, 0.3171], ["O", "2i", 0.3893, 0.3085, 0.5396], ["O", "2i", 0.4167, 0.4178, 0.166]], "relaxed_in": "r²SCAN+U (U = 2.5 eV on Fe)", "starting_structure": "a calculated one from the Materials Project"}, "values": {"static_permittivity": 6.63, "electronic_permittivity": 2.49, "ionic_permittivity": 4.14, "refractive_index": 1.58, "principal_refractive_indices": [1.553, 1.578, 1.604], "birefringence": 0.051, "reflectance_below_the_gap": 0.05, "electronic_polarisability_Å3_per_formula_unit": 14.6, "static_permittivity_tensor": [[6.25, 0.19, 0.61], [0.19, 7.87, 0.17], [0.61, 0.17, 5.77]], "electronic_permittivity_tensor": [[2.5, 0.02, 0.02], [0.02, 2.55, 0.04], [0.02, 0.04, 2.43]], "born_charges_e": [{"site": "Na", "mean": 1.15, "tensor": [[1.18, 0.01, -0.02], [-0.02, 1.06, 0], [-0.05, -0.03, 1.22]]}, {"site": "Fe1", "mean": 2.24, "tensor": [[2.32, -0.08, -0.07], [-0.13, 2.31, 0.11], [0.12, 0, 2.09]]}, {"site": "Fe2", "mean": 2.28, "tensor": [[2.44, 0.02, -0.15], [0.47, 2.21, 0.17], [0.14, 0.02, 2.18]]}, {"site": "H", "mean": 0.82, "tensor": [[0.34, 0.21, 0.1], [0.34, 1.49, 0.42], [0.22, 0.63, 0.61]]}, {"site": "P1", "mean": 3.38, "tensor": [[3.58, 0.26, 0.4], [-0.35, 3.34, -0.09], [-0.29, 0.03, 3.2]]}, {"site": "P2", "mean": 3.51, "tensor": [[3.51, 0.22, 0.4], [-0.04, 3.8, 0.11], [-0.13, 0.36, 3.2]]}, {"site": "O1", "mean": -1.65, "tensor": [[-2.17, -0.55, -0.57], [-0.38, -1.6, -0.16], [-0.44, -0.24, -1.18]]}, {"site": "O2", "mean": -1.73, "tensor": [[-1.6, -0.26, -0.48], [-0.31, -1.55, 0.53], [-0.35, 0.4, -2.05]]}, {"site": "O3", "mean": -1.76, "tensor": [[-1.44, -0.32, -0.07], [-0.31, -2.58, 0.16], [-0.02, 0.2, -1.25]]}, {"site": "O4", "mean": -1.48, "tensor": [[-1.02, -0.09, 0.16], [-0.02, -1.54, -0.51], [0.33, -0.61, -1.89]]}, {"site": "O5", "mean": -1.67, "tensor": [[-2.59, 0.38, 0.4], [0.39, -1.2, -0.23], [0.44, -0.24, -1.23]]}, {"site": "O6", "mean": -1.7, "tensor": [[-1.03, -0.11, -0.21], [-0.01, -2.14, 0.52], [-0.18, 0.33, -1.93]]}, {"site": "O7", "mean": -1.65, "tensor": [[-2.36, 0.44, 0.14], [0.55, -1.2, -0.05], [0.16, -0.03, -1.39]]}, {"site": "O8", "mean": -1.72, "tensor": [[-1.16, -0.15, -0.02], [-0.18, -2.41, -0.97], [0.07, -0.83, -1.58]]}], "infrared_active_frequencies_cm-1": [77, 84, 104, 109, 112, 141, 149, 163, 172, 199, 212, 219, 244, 261, 273, 307, 318, 330, 417, 425, 464, 473, 530, 549, 574, 585, 597, 627, 858, 906, 965, 977, 1028, 1043, 1066, 1079, 1112, 1273, 2975], "permittivity_that_each_adds": [0.27, 0.07, 0.43, 0.13, 0.15, 0.16, 0.32, 0.4, 0.1, 0.23, 0.31, 0.12, 0.03, 0.06, 0.0, 0.12, 0.11, 0.21, 0.06, 0.04, 0.03, 0.04, 0.05, 0.05, 0.07, 0.01, 0.02, 0.04, 0.02, 0.02, 0.03, 0.1, 0.08, 0.09, 0.05, 0.04, 0.04, 0.01, 0.03], "other_optical_frequencies_cm-1": [59, 69, 80, 95, 101, 111, 119, 132, 144, 153, 162, 186, 197, 212, 235, 240, 265, 282, 292, 324, 348, 402, 420, 459, 476, 520, 552, 583, 584, 604, 632, 852, 914, 961, 980, 988, 1044, 1061, 1069, 1128, 1314, 2906], "highest_polar_longitudinal_frequency_cm-1": 3035}, "ground_state": {"method": "r²SCAN+U", "program": "dft", "energy_above_hull_meV_per_atom": 22, "magnetic_order": "ferrimagnetic"}, "notes_on_the_results": {"notes": ["Of the 4.14 that the ions add to the mean permittivity, 0.43 comes from the vibration at 104 cm⁻¹ (kinetic energy 67% O and 24% Fe) and 0.40 from that at 163 cm⁻¹ (69% Na and 20% O). The lowest vibration that adds 0.1 or more is at 77 cm⁻¹ (42% O, 32% Fe and 19% P), and adds 0.27. The polar vibrations' mean frequency, weighted by what each adds and taken over inverse squares, is 151 cm⁻¹.", "The lowest optical vibration's kinetic energy is 43% Fe, 39% O and 15% P, and the highest one's 93% H.", "A proton lies in a short hydrogen bond, which harmonic vibrations describe poorly.", "The structure's symmetry forbids piezoelectricity.", "A comparison in PBEsol, with a U of 3.5 eV on Fe, on the crystal relaxed again, gave no result. The electrons, or their response, did not reach self-consistency. That relaxation, and any run in PBEsol with phonons or Berry phases, count in this record's times, but not in its values.", "The remaining notes are on the crystal's structure and ground state.", "Its opposed Fe moments are equal, as in an antiferromagnet, and it counts as ferrimagnetic only because no symmetry relates their sites."]}, "run_times": {"this_property": ["r²SCAN+U finite-difference Γ-point phonons with their ground state (28 atoms, 24 k-points, spin-polarised): 3.6 h on 16 vCPUs (Intel Xeon).", "r²SCAN+U single point with Berry-phase polarisation, 85 runs (28 atoms, 45 k-points, spin-polarised): 30 to 83 s each on 16 vCPUs, summing to 70 min.", "HSE06 single point (28 atoms, 12 k-points, spin-polarised): 7.1 min on 16 vCPUs (Intel Xeon).", "HSE06 DFPT permittivity and Born charges with their ground state (28 atoms, 12 k-points, further k-points of its own for the field's response, spin-polarised): 10 min on 32 vCPUs (Intel Xeon).", "PBEsol+U single point, 2 runs (28 atoms, 24 k-points, spin-polarised): 28 to 35 s each on 4 vCPUs (Intel Xeon).", "PBEsol+U single point (28 atoms, 112 k-points, spin-polarised): 54 s on 16 vCPUs (Intel Xeon).", "PBEsol+U search for the lowest filling of the orbitals (28 atoms, 12 k-points, spin-polarised, light settings): 84 s on 4 vCPUs (Intel Xeon).", "PBEsol+U relaxation (28 atoms, 24 k-points, spin-polarised, 8 steps): 26 s on 16 vCPUs (Intel Xeon).", "PBEsol+U single point with band energies, 2 runs (28 atoms, 112 k-points, spin-polarised): 57 s (bands at 113 k-points) and 61 s (bands at 44 k-points) on 16 vCPUs (Intel Xeon).", "PBEsol+U DFPT Γ-point phonons, permittivity and Born charges with their ground state, with its SCF unconverged, 2 runs (28 atoms, 24 k-points, spin-polarised): 14 to 44 min each on 16 vCPUs (Intel Xeon).", "Together these used 99 vCPU-hours."]}}